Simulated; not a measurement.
{"material": "amorphous SiO₂/largely crystalline HfO₂ with an oxide layer of 50% Al and 50% Po", "family": "dipole layers between amorphous silica and largely crystalline hafnia", "design": {"dopant": "Al", "codopant": "Po", "share": 50}, "added_cations_1e14_per_cm2": {"Al": 3.63, "Po": 3.63}, "method": "Learned potentials made this structure. NEP89 quenched the two films, and PET-MAD relaxed them, and then, with every mass set to 25 u, melted the middle of the stack at 5000 K, held it at 3200 K for 4.5 ps, cooled it to 1400 K in 9 ps and then to 100 K, and relaxed it. r²SCAN at 500 eV (PAW, Γ point, dipole correction) then relaxed it for up to 12 steps, towards 0.12 eV/Å. Atoms tagged 0 stayed where the potentials put them, and those tagged 2 moved as one body. The undoped stacks' and crystalline oxides' values were calculated beforehand in the DFT code, with the same PAW files. A threshold shift is the vacuum step of a blank, which is the same stack with a layer of HfO₂, less this stack's.", "check_against_measurements": "This method missed its check: for six elements, differences between mean shifts were 0.32 V off, where 0.25 was allowed and predicting no change gives 0.44. That supports a large change's direction, and not its size. The other quantities are unchecked. Measured with Al alone, in other stacks: +40 mV for each 10¹⁴/cm² (Suarez-Segovia et al., IEEE Electron Device Letters), and +0.12 V for 0.56 nm of its oxide (Zheng et al., IEEE Transactions on Electron Devices, 2022). No measured shift was compared for Po.", "limits": "There is no silicon channel, gate metal or fixed charge, and the layer was put at the interface by hand. The potentials have no explicit long-range electrostatics. PET-MAD's energies favour large dipoles more than r²SCAN's do, so it probably exaggerates differences between layers. The slab's free faces can set its gap. The melt's height is fixed by an assumed volume for each oxide, which the added thickness mostly repeats.", "note": "This is one small glass. Its step scatters from glass to glass by 0.6 to 1.2 V, depending on the layer, so only the mean of many is a prediction. A state's shares are as the DFT code divides it among the atoms, and another division would give other shares.", "zero_of_the_shifts": "The blank only adds HfO₂ to HfO₂, which should shift nothing, yet its vacuum step lies 0.26 ± 0.05 V from that of the stack with no layer, for an unknown cause. So the zero of these shifts is unsure by about that much, and those from the blank were mostly more negative than the measured ones.", "threshold_shift_of_all_cells_V": {"mean": -0.625, "standard_error": 0.078, "cells": 123, "mean_from_the_stack_with_no_layer": -0.358}, "r2SCAN": {"vacuum_step_hafnia_less_silica_eV": 0.517, "slab_gap_eV": 2.412, "highest_filled_state_shares": {"Si": 0.0, "O": 0.95, "Hf": 0.04, "Po": 0.0, "Al": 0.0}, "lowest_empty_state_shares": {"Si": 0.03, "O": 0.46, "Hf": 0.0, "Po": 0.51, "Al": 0.0}, "threshold_shift_V": -1.784, "largest_force_left_eV_per_angstrom": 1.206, "dopants": {"Al": {"effective_coordination_number": 4.23, "oxygen_bond_angstrom": 1.822, "share_of_its_oxygens_on_Si": 0.35, "share_of_its_oxygens_on_Hf": 0.71}, "Po": {"effective_coordination_number": 3.62, "oxygen_bond_angstrom": 2.055, "share_of_its_oxygens_on_Si": 0.77, "share_of_its_oxygens_on_Hf": 0.23}}, "Si_O_Si_bridges": 38, "oxygens_on_one_Si": 20, "O_O_bonds": 0}, "structure_from_the_learned_potentials": {"cell_angstrom": [10.5, 10.5, 29.0], "elements": "Si O Si O O O O O O Si O O Si O O O Si O O O Si O O O Si O O O O O Si O Si Si Si Si Si Si O O O O O Si Si O O O Si O O Si O Si Si O O Si O Si O O O O Si O O O O O Si O O O O Hf O O O O Hf O O Hf O Hf Hf O O O O O Hf O Hf O Hf O Hf Hf Hf O Hf O Hf O Hf O Hf O O Hf O O Hf O Hf O O O O O O Hf Hf Hf Hf O O O O Hf O O O O O O O O O Hf O O Po O O O Al Al Po O O Po O O Al O Po O O O O Al O O", "tags": "1101011001111011100000001111101011110001110010010010100110011011100100011222211212221212111121121112121222112221121122111211122112222222111122121111111111111111111111", "positions_angstrom": [[10.129, 7.556, 12.94], [9.328, 6.148, 12.587], [9.562, 9.841, 6.538], [1.478, 0.171, 12.682], [8.583, 8.67, 5.93], [8.267, 6.785, 10.134], [4.039, 3.575, 16.111], [3.155, 3.699, 8.094], [9.185, 4.072, 5.834], [2.454, 6.174, 13.113], [3.336, 0.901, 9.362], [9.844, 0.826, 11.338], [7.086, 7.805, 9.765], [2.905, 9.26, 7.826], [3.57, 8.878, 10.324], [5.459, 3.211, 9.768], [2.712, 9.857, 9.368], [1.441, 1.63, 7.529], [7.373, 2.01, 6.013], [2.531, 6.176, 7.543], [7.741, 3.559, 6.465], [5.068, 5.57, 7.823], [2.299, 7.861, 5.603], [6.284, 1.317, 8.285], [4.275, 2.613, 14.777], [1.549, 3.308, 9.933], [10.261, 8.731, 11.832], [3.63, 7.033, 12.259], [6.954, 4.754, 11.699], [8.574, 0.166, 7.555], [6.445, 10.074, 11.607], [7.752, 3.458, 8.12], [2.416, 8.984, 16.359], [6.85, 2.542, 9.175], [4.509, 7.958, 11.238], [8.498, 1.595, 11.78], [7.122, 0.737, 7.028], [2.515, 6.272, 5.926], [0.587, 4.054, 7.549], [2.923, 2.122, 14.084], [6.054, 6.674, 18.722], [3.182, 5.445, 9.938], [2.121, 0.061, 5.625], [1.067, 1.28, 5.96], [8.186, 8.591, 15.283], [4.037, 5.784, 5.449], [10.129, 0.573, 5.626], [1.249, 9.988, 10.06], [3.575, 5.255, 8.378], [0.416, 9.106, 7.05], [2.297, 10.198, 15.38], [7.108, 8.424, 6.629], [1.146, 7.098, 13.303], [5.492, 5.781, 6.263], [1.964, 9.177, 6.5], [7.257, 9.276, 10.457], [5.415, 8.95, 12.236], [1.657, 3.068, 8.265], [7.347, 8.009, 8.189], [1.781, 4.863, 10.599], [5.607, 7.265, 10.247], [6.373, 9.893, 6.47], [3.058, 5.827, 14.567], [2.134, 4.844, 12.194], [0.486, 10.176, 11.527], [0.985, 2.749, 5.251], [1.237, 5.369, 5.378], [7.842, 2.103, 10.347], [6.233, 7.219, 5.997], [6.572, 4.59, 5.937], [0.334, 4.105, 5.948], [6.578, 6.462, 13.606], [9.437, 9.138, 18.146], [2.515, 8.199, 21.928], [0.752, 3.265, 23.744], [4.264, 7.085, 22.215], [6.01, 5.679, 21.729], [2.464, 9.139, 18.048], [4.287, 1.576, 20.078], [7.768, 0.458, 23.68], [6.015, 0.102, 19.624], [4.26, 3.269, 23.742], [0.758, 0.456, 23.686], [4.258, 1.834, 22.217], [9.943, 1.2, 17.914], [0.764, 7.082, 22.222], [9.474, 5.323, 19.664], [7.756, 3.268, 23.739], [5.826, 1.351, 17.995], [9.573, 6.581, 18.135], [0.73, 1.539, 20.126], [5.427, 0.694, 11.03], [9.506, 4.418, 23.317], [8.12, 6.908, 20.175], [7.645, 2.883, 18.353], [2.502, 0.422, 21.732], [9.528, 0.075, 19.61], [3.192, 6.246, 17.716], [6.483, 0.345, 16.295], [2.506, 4.417, 23.317], [2.532, 0.086, 19.614], [6.008, 2.95, 21.922], [0.548, 7.999, 18.315], [4.256, 5.709, 23.683], [0.754, 1.832, 22.215], [4.27, 8.517, 23.743], [7.801, 7.862, 18.432], [0.922, 6.794, 19.958], [6.009, 4.419, 23.311], [7.764, 8.518, 23.741], [6.014, 8.202, 21.92], [4.458, 7.845, 18.348], [9.483, 3.744, 18.172], [9.507, 5.678, 21.736], [2.552, 5.421, 19.612], [7.709, 9.533, 19.848], [9.517, 9.67, 23.312], [9.518, 8.2, 21.928], [5.136, 3.47, 13.606], [0.76, 4.255, 19.952], [7.845, 1.909, 16.464], [0.769, 8.515, 23.749], [4.317, 4.339, 19.877], [4.186, 2.851, 18.413], [0.793, 2.77, 18.55], [7.759, 1.834, 22.211], [6.017, 9.667, 23.312], [6.182, 9.294, 17.795], [4.335, 9.506, 19.673], [6.011, 0.425, 21.729], [7.755, 5.71, 23.689], [7.764, 7.085, 22.216], [4.261, 0.458, 23.685], [2.505, 2.946, 21.932], [9.512, 0.425, 21.725], [2.5, 5.674, 21.733], [0.761, 9.52, 19.83], [5.954, 3.914, 18.136], [3.875, 6.973, 20.092], [8.492, 10.123, 15.81], [0.758, 5.707, 23.694], [2.515, 9.668, 23.317], [7.783, 1.586, 19.919], [9.506, 2.952, 21.923], [8.959, 5.064, 10.905], [7.5, 0.447, 12.469], [0.192, 1.475, 15.104], [8.648, 2.911, 12.689], [1.634, 0.908, 14.31], [9.459, 1.089, 16.189], [4.069, 2.119, 10.815], [9.238, 8.18, 14.142], [7.948, 7.527, 16.413], [7.009, 4.429, 13.657], [2.51, 1.45, 18.17], [3.978, 8.439, 16.3], [5.988, 5.126, 19.708], [5.291, 6.145, 15.983], [5.112, 7.548, 14.551], [6.596, 9.058, 14.88], [7.642, 4.385, 19.846], [1.171, 7.95, 16.376], [0.476, 5.724, 10.319], [3.71, 5.362, 16.201], [5.193, 1.338, 15.235], [2.437, 3.915, 18.141]]}, "structure_after_r2SCAN": {"cell_angstrom": [10.5, 10.5, 29.0], "elements": "Si O Si O O O O O O Si O O Si O O O Si O O O Si O O O Si O O O O O Si O Si Si Si Si Si Si O O O O O Si Si O O O Si O O Si O Si Si O O Si O Si O O O O Si O O O O O Si O O O O Hf O O O O Hf O O Hf O Hf Hf O O O O O Hf O Hf O Hf O Hf Hf Hf O Hf O Hf O Hf O Hf O O Hf O O Hf O Hf O O O O O O Hf Hf Hf Hf O O O O Hf O O O O O O O O O Hf O O Po O O O Al Al Po O O Po O O Al O Po O O O O Al O O", "tags": "1101011001111011100000001111101011110001110010010010100110011011100100011222211212221212111121121112121222112221121122111211122112222222111122121111111111111111111111", "positions_angstrom": [[10.543, 7.438, 12.753], [9.74, 6.035, 12.4], [9.562, 9.841, 6.538], [1.842, 0.292, 12.287], [8.583, 8.67, 5.93], [8.419, 7.202, 10.327], [4.675, 3.412, 15.74], [3.155, 3.699, 8.094], [9.185, 4.072, 5.834], [2.746, 6.002, 13.099], [3.549, 0.869, 9.462], [9.95, 0.597, 11.178], [7.113, 7.973, 9.77], [2.905, 9.26, 7.826], [3.637, 8.812, 10.327], [5.534, 3.154, 9.884], [2.871, 9.867, 9.345], [1.441, 1.63, 7.529], [7.373, 2.01, 6.013], [2.531, 6.176, 7.543], [7.741, 3.559, 6.465], [5.068, 5.57, 7.823], [2.299, 7.861, 5.603], [6.284, 1.317, 8.285], [4.853, 2.496, 14.406], [1.554, 3.309, 9.922], [10.784, 8.586, 11.64], [3.877, 6.877, 12.233], [7.445, 4.666, 11.629], [8.574, 0.166, 7.555], [6.454, 10.114, 11.692], [7.752, 3.458, 8.12], [3.098, 9.164, 15.959], [6.882, 2.513, 9.209], [4.614, 7.92, 11.238], [8.668, 1.423, 11.674], [7.122, 0.737, 7.028], [2.515, 6.272, 5.926], [0.587, 4.054, 7.549], [3.512, 2.115, 13.528], [6.786, 6.689, 18.422], [3.316, 5.404, 9.948], [2.121, 0.061, 5.625], [1.067, 1.28, 5.96], [8.644, 8.493, 15.03], [4.037, 5.784, 5.449], [10.129, 0.573, 5.626], [1.344, 10.01, 9.812], [3.575, 5.255, 8.378], [0.416, 9.106, 7.05], [3.042, 10.326, 14.898], [7.108, 8.424, 6.629], [1.485, 6.964, 13.28], [5.492, 5.781, 6.263], [1.964, 9.177, 6.5], [7.077, 9.502, 10.309], [5.511, 8.886, 12.255], [1.657, 3.068, 8.265], [7.347, 8.009, 8.189], [1.903, 4.839, 10.585], [5.723, 7.25, 10.243], [6.373, 9.893, 6.47], [3.379, 5.584, 14.5], [2.31, 4.711, 12.156], [0.733, 10.121, 11.318], [0.985, 2.749, 5.251], [1.237, 5.369, 5.378], [7.923, 1.98, 10.305], [6.233, 7.219, 5.997], [6.572, 4.59, 5.937], [0.334, 4.105, 5.948], [7.133, 6.178, 13.807], [10.238, 9.108, 17.77], [3.279, 8.155, 21.553], [1.516, 3.222, 23.368], [5.028, 7.041, 21.84], [6.773, 5.635, 21.354], [3.099, 9.409, 17.592], [5.04, 1.562, 19.69], [8.532, 0.415, 23.305], [6.737, 0.07, 19.259], [5.024, 3.226, 23.366], [1.522, 0.413, 23.311], [5.021, 1.79, 21.842], [10.566, 1.236, 17.539], [1.528, 7.038, 21.846], [10.261, 5.331, 19.278], [8.52, 3.224, 23.364], [6.438, 1.293, 17.593], [10.385, 6.581, 17.743], [1.471, 1.519, 19.692], [5.397, 0.809, 11.464], [10.27, 4.374, 22.941], [8.901, 6.862, 19.792], [8.46, 2.866, 17.974], [3.266, 0.378, 21.356], [10.291, 0.024, 19.244], [3.382, 6.599, 17.522], [7.037, 0.283, 15.94], [3.27, 4.373, 22.942], [3.26, 0.145, 19.244], [6.772, 2.906, 21.546], [1.389, 7.965, 17.932], [5.02, 5.665, 23.308], [1.518, 1.788, 21.839], [5.034, 8.474, 23.368], [8.57, 7.864, 18.11], [1.597, 6.756, 19.659], [6.773, 4.375, 22.936], [8.527, 8.474, 23.366], [6.778, 8.158, 21.545], [5.163, 7.795, 17.992], [10.25, 3.787, 17.734], [10.271, 5.634, 21.361], [3.248, 5.46, 19.282], [8.461, 9.513, 19.483], [10.281, 9.626, 22.937], [10.281, 8.156, 21.553], [5.704, 3.373, 13.267], [1.566, 4.188, 19.511], [8.438, 1.864, 16.049], [1.532, 8.471, 23.374], [5.049, 4.362, 19.384], [4.981, 2.838, 18.004], [1.535, 2.776, 18.103], [8.523, 1.79, 21.835], [6.78, 9.623, 22.936], [6.911, 9.267, 17.457], [5.033, 9.487, 19.254], [6.775, 0.381, 21.354], [8.519, 5.667, 23.313], [8.528, 7.041, 21.841], [5.024, 0.415, 23.31], [3.269, 2.902, 21.556], [10.276, 0.381, 21.35], [3.264, 5.63, 21.358], [1.538, 9.478, 19.478], [6.759, 3.862, 17.716], [4.626, 6.953, 19.735], [9.014, 10.038, 15.493], [1.522, 5.663, 23.318], [3.279, 9.624, 22.942], [8.505, 1.55, 19.516], [10.27, 2.908, 21.548], [9.136, 5.328, 10.611], [7.686, 0.324, 12.452], [0.762, 1.447, 14.779], [8.996, 2.667, 12.618], [2.165, 0.94, 13.918], [10.017, 1.01, 15.843], [4.083, 2.139, 10.931], [9.637, 8.158, 13.841], [8.52, 7.39, 16.134], [7.6, 4.132, 13.549], [3.254, 1.595, 17.804], [4.67, 8.625, 15.954], [6.765, 5.106, 19.323], [5.476, 6.14, 16.163], [5.624, 7.279, 14.492], [7.058, 8.881, 14.626], [8.42, 4.361, 19.447], [1.858, 8.143, 15.912], [0.721, 5.818, 10.215], [3.899, 5.194, 16.188], [5.732, 1.188, 14.79], [3.188, 4.126, 17.506]]}, "run_times": ["melt and quench of 2 cells with the learned potential PET-MAD, 64 runs (166 atoms): 2,505 to 5,119 s each on 4 vCPUs (AMD EPYC, Intel Xeon).", "r²SCAN relaxation, 127 runs (166 atoms): 404 to 3,787 s each on 16 vCPUs (AMD EPYC, Intel Xeon).", "HSE06 single point, 4 runs (166 atoms): 652 to 1,815 s each on 16 vCPUs (AMD EPYC, Intel Xeon)."]}